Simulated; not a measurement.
{"formula": "HfRuIrAl", "space_group": "F-43m", "property": "Pockels effect", "method": {"name": "r²SCAN perturbation theory for χ⁽²⁾, the Raman tensors, the Born charges and the vibrations at Γ, in a clamped cell at 0 K and at low optical frequency", "program": "The DFT code, with our own scripts for combining those by Veithen, Gonze and Ghosez's formula", "known_error": "The error of these figures isn't known, since our tests against measurement counted no such run."}, "notes": ["A direction in square brackets is a lattice vector's.", "If spin–orbit coupling, which this response leaves out, makes the real gap narrower than r²SCAN's is without it, the electrons' response is probably larger, and if it closes or inverts the gap these values don't hold.", "The remaining notes are on the crystal's structure and ground state.", "The ground state's two gaps alone don't show whether spin–orbit coupling has inverted the bands.", "In an intermetallic compound, boride, carbide or silicide of a transition metal, the gap in r²SCAN can be too wide as well as too narrow."], "caution": "Some of these results are doubtful; see the notes after them.", "structure": {"cell": {"a": 6.249}, "sites": [["Hf", "4a", 0, 0, 0], ["Ru", "4c", 0.25, 0.25, 0.25], ["Ir", "4d", 0.75, 0.75, 0.75], ["Al", "4b", 0.5, 0.5, 0.5]], "relaxed_in": "r²SCAN", "starting_structure": "a calculated one from the Alexandria database"}, "values": {"largest_r_pm_per_V": null, "largest_n3r_pm_per_V": null, "largest_n3r_over_the_permittivity_along_the_field_pm_per_V": null}, "ground_state": {"method": "r²SCAN", "program": "dft", "energy_above_hull_meV_per_atom": 0, "magnetic_order": "none"}, "notes_on_the_results": {"notes": ["This run failed a check, so its figures are only in these notes, as calculated, and aren't given as values. In r²SCAN the gap is only 0.16 eV, under our limit of 0.3 eV, below which a response of third order may be far off. In r²SCAN the least direct gap is only 0.23 eV, under our limit of 0.7 eV, below which a response of third order depends strongly on the gap, and may not be converged. In r²SCAN the least direct gap is only 0.23 eV, under our limit of 0.3 eV, below which the response to a field may not be converged.", "The electrons' response keeps r²SCAN's own gap, which is about 0.2 eV on its k-mesh, though a mesh can miss the band edges. The cell is clamped, as above its acoustic resonances, so the part that a piezoelectric strain adds is left out.", "r in pm/V, with its electrons' and its ions' parts in brackets, and x, y and z along a, b and c: r₄₁ = +0.27 (+0.27, 0.00), and symmetry gives the rest.", "The largest coefficient for any polarisation of the light and direction of the field is 0.31 pm/V, for light polarised along [111] and a field along [111]. The clamped permittivity along that field is 53.6.", "Of that coefficient, taken as positive, the electrons give +0.32 pm/V and the ions 0.00. The ions' largest parts come from the vibrations at 175 cm⁻¹ (+0.49 pm/V, with its kinetic energy 52% on Hf and 47% on Ir) and 215 cm⁻¹ (−0.42 pm/V, with 76% on Ru and 14% on Ir).", "The electrons' refractive index n at low frequency is 6.293. A field E changes the refractive index n by −n³rE/2.", "The product n³r reaches 78.0 pm/V, for about the same light and field as r.", "The ratio of n³r to the clamped permittivity along the field reaches 1.45 pm/V, for about the same light and field as r."]}, "run_times": {"this_property": ["r²SCAN DFPT Raman tensors and χ⁽²⁾ with their ground state (4 atoms, 5×5×5 k-mesh, 16×16×16 k-mesh for the density and further k-points of its own for the field's response): 9.3 min on 16 vCPUs (AMD EPYC).", "r²SCAN DFPT Γ-point phonons, permittivity and Born charges with their ground state (4 atoms, 9×9×9 k-mesh, 22×22×22 k-mesh for the density and further k-points of its own for the field's response): 77 s on 4 vCPUs (AMD EPYC).", "Together these used 2.6 vCPU-hours."]}}